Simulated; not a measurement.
{"formula": "KCmS2", "space_group": "R-3m", "property": "orbital make-up of the electronic states", "method": {"name": "r²SCAN+rVV10, with Löwdin's projections of the states", "program": "our DFT code", "known_error": "In our tests on 61 crystals, our DFT code and VASP agreed within 0.05 eV on a centre and 1 point on a share nine times in ten, but another choice of orbitals often changes a share by 10 to 60% of itself, and typically moves a centre by 0.1 eV, or by 0.3 for an early metal's d and 0.7 for a metal's p."}, "notes": ["Our DFT code projects the states on free atoms' orbitals, made orthogonal by Löwdin's method, and our own script averages over energy, so counts and shares are approximate.", "A shell's centre is the mean energy of the middle 80% of its filled states, over all its element's atoms, and its marks are the means around their 10% and 90% points. Its count includes its share of the bonds, so a formally empty shell has one too.", "Energies are from the valence-band top, and states are counted down to −12 eV, or −17 for K 3p, Cm 6d and S 3p. A shell may have gaps between its marks, so its centre is a mean and needn't be a level. Weight in a distant band can pull a mark far out, and the centre too.", "In reality the 5f states of Cm are much changed by spin–orbit coupling and by correlation, which are left out, so their figures are only a rough guide.", "The shares of the highest filled and the lowest empty state are means over any states that are degenerate with them. Those within 0.3 eV can differ, since a flatter band nearby can outweigh that state.", "The rest of the states lies in shells that aren't named, such as most elements' outer s, or in no orbital, as between the atoms. Most metals' empty p shells aren't projected on, so their neighbours' counts and shares take in part of that weight.", "The d shell of Cm is wide enough to take in part of the neighbours' states, so its weight in the filled states can be too high.", "The remaining notes are on the crystal's structure and ground state.", "Nearly all the compounds of Cm from which the hull is built are copies of like elements' compounds, so a missing competing phase is likelier than usual.", "A non-collinear magnetic order, of which none was calculated, may be lower.", "The gap in r²SCAN+rVV10 is typically 20 to 30% too narrow, by our tests.", "With spin–orbit coupling a gap in r²SCAN+rVV10 is usually too narrow, so it needn't be nearer the real one than the gap without.", "r²SCAN+rVV10 can choose the wrong magnetic order, or give one to a crystal that really has none."], "structure": {"cell": {"a": 4.11, "c": 21.824}, "sites": [["K", "3a", 0, 0, 0], ["Cm", "3b", 0, 0, 0.5], ["S", "6c", 0, 0, 0.236]], "relaxed_in": "r²SCAN+rVV10", "starting_structure": "a calculated one, made by putting other elements into a structure from the Materials Project or the Crystallography Open Database, with its cell estimated from like compounds, by learned potentials and a fit to DFT's volumes"}, "values": {"filled_shells": {"K 3p": {"electrons_per_atom": 6.0, "centre_eV": -12.91, "lower_mark_eV": -13.1, "upper_mark_eV": -12.6}, "Cm 6d": {"electrons_per_atom": 1.8, "centre_eV": null, "lower_mark_eV": null, "upper_mark_eV": -1.2}, "Cm 5f": {"electrons_per_atom": 7.1, "centre_eV": -2.06, "lower_mark_eV": -2.4, "upper_mark_eV": -1.1}, "S 3p": {"electrons_per_atom": 4.8, "centre_eV": -1.64, "lower_mark_eV": -2.8, "upper_mark_eV": -0.6}}, "shares_within_0.3_eV_of_the_valence_band_top_percent": {"S 3p": 76, "Cm 5f": 20, "Cm 6d": 2, "the rest": 3}, "shares_within_0.3_eV_of_the_conduction_band_bottom_percent": {"Cm 6d": 58, "Cm 5f": 20, "S 3p": 7, "the rest": 15}, "shares_of_the_highest_filled_state_percent": {"S 3p": 78, "Cm 5f": 20, "the rest": 1}, "shares_of_the_lowest_empty_state_percent": {"Cm 6d": 74, "S 3p": 7, "the rest": 18}}, "ground_state": {"method": "r²SCAN+rVV10", "program": "our DFT code", "energy_above_hull_meV_per_atom": 0, "magnetic_order": "antiferromagnetic"}, "notes_on_the_results": {"notes": ["Part of Cm 6d lies far down, among the s bands, which pull its lower mark down to −11.3 eV, and can pull its centre too, which comes out at −3.37 eV, so neither is given as a value.", "The highest energy at which K 3p holds most of the states is −12.75 eV, and the next band begins 0.70 eV above that."]}, "run_times": {"this_property": ["Our DFT code, r²SCAN+rVV10 single point with density of states (8 atoms, 96 k-points, 896-point k-mesh for the density of states, spin-polarised): 23 s on 16 vCPUs (AMD EPYC)."]}}